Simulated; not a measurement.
{"material": "amorphous B₀.₅Si₀.₅N₁.₁₇ on SiGe", "family": "amorphous insulators on silicon, germanium and other cubic channels", "design": {"channel": "SiGe", "host": "Si", "guest": "B", "share": 0.5, "nitrogen": 1}, "what": "one periodic stack of amorphous B₀.₅Si₀.₅N₁.₁₇ and SiGe(001), with two interfaces", "formula": "B40Ge44N104Si84", "method": "A stack is periodic, with two abrupt interfaces on SiGe(001), and has no native oxide, interlayer, hydrogen or fixed charge. The insulator has just enough extra anions to take the electrons of the faces' cut bonds. The channel is an unstrained, ordered cell of eight atoms, and not a random alloy. The insulator was melted and quenched between the faces by the learned potential PET-MAD, with every mass set to 25 u, under restraints that keep the channel whole, its back bonds free of anions, the anions apart and the film unpolarised. Then r²SCAN relaxed it for up to about eight steps at one k-point, with the channel's inner planes held, and lined up the two sides by the potentials at their atoms. The insulator's edges are medians over 5 cells of the glass alone, which PET-MAD quenched and r²SCAN relaxed. They are from PBE0 with 1/ε∞ of exact exchange, in one snapshot of PET-MAD's zero-point and 300 K vibrations. The channel's edges are HSE06's at r²SCAN's lattice, with the valence edge raised as spin–orbit coupling raises r²SCAN's. The code is our DFT code, but for the channel's lattice and spin–orbit shift and the glass's ε∞, which are VASP's.", "check_against_measurements": {"summary": "This method failed its check, against internal photoemission from one group on 12 channels and photoemission from seven groups on silicon. Between channels, a change in the insulator's conduction edge over the channel's valence edge was 0.68 eV off (root mean square), where 0.5 was allowed and predicting no change gives 0.70. A change of insulator was 0.69 eV off for electrons, against 0.64, and 0.87 for holes, against 0.92. Without silica, both were about twice as far off as predicting no change. Against internal photoemission, the conduction edges of insulators other than silica lay 0.5 eV too low on silicon, on average, and 0.5 eV too high on germanium. Barriers for holes were 0.7 eV too high on average, and Al₂O₃'s and HfO₂'s on silicon 0.9 to 2.3 eV too high. Nine of the alloy channels weren't compared, SiGe among them. The channel's gap, which the barrier for electrons subtracts, is unchecked, as are the density, the permittivity and the bonds.", "properties": {}}, "caveats": ["The potential feels no long-range field, and it sets where the ions near the interface end up, and so the interface's dipole. Melting eight pairs again in r²SCAN moved their mean barriers by up to 0.7 eV, and the standard errors leave that out.", "A stack has a gap if r²SCAN gives it over 0.3 eV at its one k-point. The others are averaged in, and the mean is unsound if they are the majority.", "By our own rule, a cell is partly crystallised if its cations' strongest Bragg peak is over half a perfect crystal's. Glassy ones have 0.15 to 0.4 of it, and some lie between.", "The hybrid's gaps of these glasses can miss those of real films by about 2 eV either way. Silica's is 9.9 eV against a measured 8.9 (Afanas'ev and Stesmans, 2000)."], "this_stack": {"electron_barrier_ev": null, "hole_barrier_ev": null, "r2scan_gap_at_one_k_point_ev": 0.027}, "mean_of_all_stacks": {"electron_barrier_ev": null, "hole_barrier_ev": null, "percent_with_a_gap": 0.0}, "partly_crystallised": false, "strongest_bragg_peak_of_the_cations": 0.165, "mean_atom_of_the_channel_faces": {"bonds_to_insulator_anions": 1.812, "bonds_to_insulator_cations": 0.25, "bonds_along_the_face": 0.125, "share_with_under_four_bonds": 0.188}, "largest_force_left_ev_angstrom": 0.096, "quench_ps": 13.8, "structure_from_learned_potential": {"lattice_angstrom": [[11.106, 0.0, 0.0], [0.0, 11.106, 0.0], [0.0, 0.0, 32.666]], "sites_fractional": [["Si", 0.0263, 0.0094, 0.4374], ["Ge", 0.2555, 0.2366, 0.4188], ["Si", 0.015, 0.4795, 0.4366], ["Ge", 0.2672, 0.7726, 0.4204], ["Si", 0.4963, 0.9547, 0.4248], ["Ge", 0.7892, 0.2837, 0.417], ["Si", 0.5621, 0.5332, 0.4227], ["Ge", 0.7079, 0.7099, 0.4231], ["Si", 0.1309, 0.3842, 0.384], ["Ge", 0.3957, 0.11, 0.382], ["Si", 0.1125, 0.8839, 0.3847], ["Ge", 0.3898, 0.6231, 0.3834], ["Si", 0.6364, 0.3868, 0.3779], ["Ge", 0.8946, 0.1133, 0.3826], ["Si", 0.6226, 0.8593, 0.3774], ["Ge", 0.8943, 0.6239, 0.3909], ["Si", 0.0072, 0.2543, 0.3409], ["Ge", 0.2466, 0.0008, 0.3409], ["Si", 0.003, 0.7501, 0.3425], ["Ge", 0.2532, 0.5046, 0.341], ["Si", 0.5088, 0.2504, 0.3406], ["Ge", 0.7479, 0.002, 0.3408], ["Si", 0.4998, 0.7443, 0.3368], ["Ge", 0.7633, 0.5133, 0.3395], ["Si", 0.1223, 0.125, 0.2975], ["Ge", 0.3778, 0.375, 0.2975], ["Si", 0.1223, 0.625, 0.2975], ["Ge", 0.3778, 0.875, 0.2975], ["Si", 0.6223, 0.125, 0.2975], ["Ge", 0.8778, 0.375, 0.2975], ["Si", 0.6223, 0.625, 0.2975], ["Ge", 0.8778, 0.875, 0.2975], ["Si", 0.0027, 0.0, 0.255], ["Ge", 0.2472, 0.25, 0.255], ["Si", 0.0027, 0.5, 0.255], ["Ge", 0.2472, 0.75, 0.255], ["Si", 0.5027, 0.0, 0.255], ["Ge", 0.7472, 0.25, 0.255], ["Si", 0.5027, 0.5, 0.255], ["Ge", 0.7472, 0.75, 0.255], ["Si", 0.1223, 0.375, 0.2125], ["Ge", 0.3778, 0.125, 0.2125], ["Si", 0.1223, 0.875, 0.2125], ["Ge", 0.3778, 0.625, 0.2125], ["Si", 0.6223, 0.375, 0.2125], ["Ge", 0.8778, 0.125, 0.2125], ["Si", 0.6223, 0.875, 0.2125], ["Ge", 0.8778, 0.625, 0.2125], ["Si", 0.0027, 0.25, 0.17], ["Ge", 0.2472, 0.0, 0.17], ["Si", 0.0027, 0.75, 0.17], ["Ge", 0.2472, 0.5, 0.17], ["Si", 0.5027, 0.25, 0.17], ["Ge", 0.7472, 0.0, 0.17], ["Si", 0.5027, 0.75, 0.17], ["Ge", 0.7472, 0.5, 0.17], ["Si", 0.1223, 0.125, 0.1275], ["Ge", 0.3778, 0.375, 0.1275], ["Si", 0.1223, 0.625, 0.1275], ["Ge", 0.3778, 0.875, 0.1275], ["Si", 0.6223, 0.125, 0.1275], ["Ge", 0.8778, 0.375, 0.1275], ["Si", 0.6223, 0.625, 0.1275], ["Ge", 0.8778, 0.875, 0.1275], ["Si", 0.0091, 0.9904, 0.0853], ["Ge", 0.2552, 0.2409, 0.0823], ["Si", 0.0034, 0.5107, 0.0865], ["Ge", 0.2588, 0.7396, 0.0838], ["Si", 0.4988, 0.0023, 0.083], ["Ge", 0.7454, 0.2468, 0.0865], ["Si", 0.4978, 0.5064, 0.0875], ["Ge", 0.7487, 0.7522, 0.081], ["Si", 0.1298, 0.3881, 0.0484], ["Ge", 0.3969, 0.1281, 0.0318], ["Si", 0.1306, 0.862, 0.0428], ["Ge", 0.4111, 0.6406, 0.0377], ["Si", 0.6168, 0.3816, 0.0492], ["Ge", 0.884, 0.1204, 0.0462], ["Si", 0.6065, 0.8726, 0.0385], ["Ge", 0.9124, 0.6513, 0.0385], ["Si", 0.9732, 0.2898, 0.0155], ["Ge", 0.2594, 0.9667, 0.9976], ["Si", 0.0694, 0.7314, 0.9877], ["Ge", 0.3009, 0.4698, 0.0085], ["Si", 0.5124, 0.2969, 0.9927], ["Ge", 0.7405, 0.0061, 0.0074], ["Si", 0.4832, 0.8159, 0.9787], ["Ge", 0.768, 0.5048, 0.0185], ["B", 0.1693, 0.4641, 0.7297], ["Si", 0.6456, 0.7205, 0.6424], ["N", 0.8794, 0.4669, 0.5248], ["N", 0.9327, 0.2154, 0.5166], ["N", 0.3673, 0.4778, 0.842], ["N", 0.2593, 0.5163, 0.703], ["N", 0.7546, 0.7485, 0.9431], ["N", 0.3091, 0.4848, 0.494], ["Si", 0.0011, 0.3412, 0.9278], ["B", 0.07, 0.9368, 0.9312], ["Si", 0.6194, 0.7372, 0.5144], ["N", 0.8675, 0.786, 0.7516], ["N", 0.4674, 0.336, 0.7915], ["N", 0.0644, 0.131, 0.743], ["N", 0.5855, 0.853, 0.5481], ["Si", 0.8813, 0.0663, 0.5126], ["N", 0.9719, 0.8938, 0.8013], ["N", 0.2501, 0.9337, 0.7759], ["N", 0.087, 0.3503, 0.5548], ["Si", 0.6864, 0.8755, 0.9263], ["Si", 0.6375, 0.1352, 0.9283], ["N", 0.5072, 0.5666, 0.7922], ["B", 0.819, 0.2517, 0.8833], ["B", 0.96, 0.6394, 0.8458], ["N", 0.2231, 0.1981, 0.6132], ["N", 0.9482, 0.2289, 0.6717], ["N", 0.7416, 0.1486, 0.889], ["N", 0.09, 0.524, 0.4804], ["Si", 0.1708, 0.3476, 0.5996], ["N", 0.6103, 0.0279, 0.4523], ["N", 0.2919, 0.2484, 0.851], ["B", 0.8317, 0.7521, 0.6216], ["N", 0.1828, 0.6446, 0.9592], ["N", 0.3295, 0.9987, 0.5664], ["N", 0.5508, 0.4593, 0.4691], ["B", 0.0823, 0.0178, 0.5226], ["N", 0.8442, 0.0579, 0.8292], ["N", 0.7402, 0.4776, 0.5877], ["N", 0.5001, 0.1062, 0.9107], ["B", 0.8242, 0.5586, 0.6763], ["B", 0.0768, 0.3286, 0.6771], ["N", 0.7883, 0.6636, 0.652], ["B", 0.7913, 0.3974, 0.6183], ["Si", 0.4206, 0.7182, 0.6323], ["N", 0.2971, 0.6478, 0.6513], ["B", 0.5864, 0.3386, 0.4781], ["N", 0.579, 0.7592, 0.8521], ["B", 0.8711, 0.3338, 0.6842], ["N", 0.9364, 0.041, 0.617], ["Si", 0.2639, 0.1363, 0.5661], ["B", 0.6565, 0.8918, 0.5837], ["Si", 0.8348, 0.9372, 0.7792], ["Si", 0.851, 0.1414, 0.6369], ["N", 0.0124, 0.9295, 0.89], ["N", 0.7128, 0.2794, 0.4751], ["Si", 0.3956, 0.95, 0.8061], ["N", 0.3462, 0.2114, 0.6827], ["B", 0.1909, 0.1028, 0.4673], ["B", 0.6496, 0.2668, 0.6064], ["N", 0.92, 0.4564, 0.7863], ["N", 0.0839, 0.5998, 0.5629], ["N", 0.4955, 0.4689, 0.5516], ["N", 0.3572, 0.7149, 0.8459], ["N", 0.9264, 0.5204, 0.8619], ["N", 0.0497, 0.2592, 0.9711], ["N", 0.8269, 0.0534, 0.7393], ["B", 0.287, 0.1978, 0.6486], ["N", 0.8509, 0.3682, 0.9988], ["B", 0.6102, 0.5606, 0.7655], ["N", 0.535, 0.2848, 0.6054], ["N", 0.1166, 0.5329, 0.759], ["Si", 0.1645, 0.0662, 0.7789], ["N", 0.1047, 0.0825, 0.8279], ["Si", 0.2574, 0.4939, 0.6507], ["N", 0.0249, 0.8268, 0.9491], ["N", 0.9901, 0.6645, 0.8047], ["N", 0.7287, 0.0508, 0.5156], ["N", 0.128, 0.9972, 0.4832], ["Si", 0.3697, 0.2175, 0.8041], ["Si", 0.6896, 0.0649, 0.7151], ["N", 0.2917, 0.1826, 0.4745], ["N", 0.6894, 0.6172, 0.5379], ["B", 0.7928, 0.6839, 0.7404], ["N", 0.4684, 0.8255, 0.7821], ["Si", 0.6066, 0.2954, 0.7698], ["N", 0.6343, 0.2663, 0.9585], ["N", 0.711, 0.2199, 0.7944], ["N", 0.2236, 0.5059, 0.8967], ["B", 0.6085, 0.039, 0.6412], ["N", 0.5899, 0.9946, 0.6002], ["B", 0.2561, 0.8355, 0.749], ["B", 0.1516, 0.5464, 0.9304], ["N", 0.6623, 0.4421, 0.7575], ["Si", 0.1411, 0.2157, 0.8497], ["Si", 0.4683, 0.9277, 0.5748], ["N", 0.1255, 0.3374, 0.7171], ["N", 0.8723, 0.2741, 0.8449], ["N", 0.4006, 0.8519, 0.4486], ["N", 0.3561, 0.246, 0.5461], ["B", 0.2934, 0.7183, 0.9502], ["Si", 0.9909, 0.9326, 0.5901], ["Si", 0.4517, 0.7953, 0.8854], ["Si", 0.8556, 0.3388, 0.4955], ["N", 0.7012, 0.8834, 0.8005], ["N", 0.7064, 0.7971, 0.4747], ["N", 0.4039, 0.9371, 0.8627], ["N", 0.2635, 0.6944, 0.4707], ["B", 0.5407, 0.9038, 0.6873], ["N", 0.3738, 0.6849, 0.9182], ["N", 0.1035, 0.3609, 0.835], ["Si", 0.1177, 0.1582, 0.9426], ["N", 0.9021, 0.3775, 0.4467], ["B", 0.381, 0.2273, 0.5029], ["Si", 0.0742, 0.7228, 0.5873], ["N", 0.5447, 0.6294, 0.6162], ["N", 0.6645, 0.6782, 0.7523], ["Si", 0.757, 0.3644, 0.9566], ["N", 0.085, 0.2282, 0.8994], ["B", 0.9558, 0.7742, 0.7843], ["N", 0.1447, 0.8609, 0.5868], ["B", 0.9934, 0.8048, 0.9059], ["B", 0.8052, 0.1894, 0.8179], ["B", 0.6689, 0.8509, 0.8426], ["N", 0.262, 0.749, 0.7227], ["Si", 0.6314, 0.1413, 0.4879], ["N", 0.9706, 0.9657, 0.5385], ["N", 0.1252, 0.1283, 0.5442], ["B", 0.9714, 0.5654, 0.8995], ["N", 0.3877, 0.3702, 0.9785], ["Si", 0.0382, 0.4915, 0.5315], ["N", 0.1565, 0.0189, 0.9507], ["N", 0.8488, 0.3104, 0.7258], ["Si", 0.4251, 0.3554, 0.578], ["N", 0.2443, 0.2007, 0.7706], ["N", 0.6211, 0.9225, 0.7214], ["Si", 0.4766, 0.7043, 0.815], ["Si", 0.9529, 0.3977, 0.8318], ["Si", 0.7354, 0.9484, 0.4725], ["N", 0.7743, 0.2641, 0.6112], ["N", 0.7187, 0.9224, 0.8764], ["B", 0.2736, 0.6478, 0.6974], ["B", 0.2711, 0.8889, 0.5844], ["B", 0.3853, 0.7452, 0.4766], ["N", 0.5107, 0.2405, 0.491], ["B", 0.0481, 0.2325, 0.5391], ["N", 0.8355, 0.435, 0.6578], ["N", 0.9792, 0.6941, 0.8869], ["B", 0.4507, 0.0322, 0.8848], ["N", 0.3755, 0.8178, 0.596], ["Si", 0.4705, 0.1466, 0.6968], ["Si", 0.6038, 0.5486, 0.5772], ["N", 0.5859, 0.1896, 0.7258], ["N", 0.7064, 0.011, 0.9539], ["Si", 0.4486, 0.525, 0.5046], ["N", 0.0285, 0.4934, 0.9315], ["N", 0.116, 0.4059, 0.6445], ["N", 0.1278, 0.1306, 0.4299], ["N", 0.8514, 0.3254, 0.9183], ["Si", 0.9252, 0.169, 0.7263], ["B", 0.0143, 0.552, 0.7801], ["N", 0.5356, 0.8445, 0.9313], ["N", 0.5242, 0.7886, 0.6672], ["N", 0.3082, 0.4212, 0.6062], ["Si", 0.8149, 0.4424, 0.7504], ["N", 0.5011, 0.0202, 0.6689], ["N", 0.9464, 0.7841, 0.6054], ["B", 0.7636, 0.041, 0.8652], ["B", 0.7347, 0.6344, 0.9488], ["Si", 0.335, 0.5954, 0.8761], ["B", 0.2246, 0.5681, 0.4815], ["Si", 0.6114, 0.8264, 0.7627], ["B", 0.4479, 0.4582, 0.8078], ["N", 0.7172, 0.0818, 0.6616], ["N", 0.8357, 0.5702, 0.7194], ["N", 0.7182, 0.5171, 0.9604], ["N", 0.4795, 0.6806, 0.4982], ["N", 0.8835, 0.9993, 0.4623], ["B", 0.7816, 0.5248, 0.5483], ["N", 0.4416, 0.088, 0.7994], ["Si", 0.2442, 0.3989, 0.8564], ["N", 0.7259, 0.8178, 0.61], ["B", 0.1497, 0.2348, 0.7431], ["Si", 0.9888, 0.9892, 0.8413], ["N", 0.3281, 0.8263, 0.9753]]}, "structure_after_r2scan": {"lattice_angstrom": [[11.106, 0.0, 0.0], [0.0, 11.106, 0.0], [0.0, 0.0, 32.666]], "sites_fractional": [["Si", 0.0256, 0.0017, 0.4408], ["Ge", 0.2452, 0.2299, 0.419], ["Si", 0.0077, 0.4834, 0.436], ["Ge", 0.2609, 0.7746, 0.4204], ["Si", 0.4904, 0.9556, 0.4242], ["Ge", 0.7808, 0.291, 0.4175], ["Si", 0.5564, 0.5373, 0.423], ["Ge", 0.7023, 0.7113, 0.4235], ["Si", 0.1292, 0.3844, 0.3853], ["Ge", 0.3901, 0.1108, 0.3826], ["Si", 0.1075, 0.885, 0.3844], ["Ge", 0.385, 0.6243, 0.3834], ["Si", 0.6295, 0.3897, 0.3775], ["Ge", 0.8811, 0.1235, 0.3819], ["Si", 0.6182, 0.8594, 0.3777], ["Ge", 0.8894, 0.6262, 0.3917], ["Si", 0.0077, 0.2543, 0.3412], ["Ge", 0.2449, 0.0, 0.3406], ["Si", 0.9997, 0.7492, 0.3422], ["Ge", 0.2511, 0.5025, 0.3407], ["Si", 0.5057, 0.249, 0.3406], ["Ge", 0.7452, 0.9984, 0.3406], ["Si", 0.498, 0.7432, 0.3367], ["Ge", 0.7623, 0.5126, 0.3397], ["Si", 0.1223, 0.125, 0.2975], ["Ge", 0.3778, 0.375, 0.2975], ["Si", 0.1223, 0.625, 0.2975], ["Ge", 0.3778, 0.875, 0.2975], ["Si", 0.6223, 0.125, 0.2975], ["Ge", 0.8778, 0.375, 0.2975], ["Si", 0.6223, 0.625, 0.2975], ["Ge", 0.8778, 0.875, 0.2975], ["Si", 0.0027, 0.0, 0.255], ["Ge", 0.2472, 0.25, 0.255], ["Si", 0.0027, 0.5, 0.255], ["Ge", 0.2472, 0.75, 0.255], ["Si", 0.5027, 0.0, 0.255], ["Ge", 0.7472, 0.25, 0.255], ["Si", 0.5027, 0.5, 0.255], ["Ge", 0.7472, 0.75, 0.255], ["Si", 0.1223, 0.375, 0.2125], ["Ge", 0.3778, 0.125, 0.2125], ["Si", 0.1223, 0.875, 0.2125], ["Ge", 0.3778, 0.625, 0.2125], ["Si", 0.6223, 0.375, 0.2125], ["Ge", 0.8778, 0.125, 0.2125], ["Si", 0.6223, 0.875, 0.2125], ["Ge", 0.8778, 0.625, 0.2125], ["Si", 0.0027, 0.25, 0.17], ["Ge", 0.2472, 0.0, 0.17], ["Si", 0.0027, 0.75, 0.17], ["Ge", 0.2472, 0.5, 0.17], ["Si", 0.5027, 0.25, 0.17], ["Ge", 0.7472, 0.0, 0.17], ["Si", 0.5027, 0.75, 0.17], ["Ge", 0.7472, 0.5, 0.17], ["Si", 0.1223, 0.125, 0.1275], ["Ge", 0.3778, 0.375, 0.1275], ["Si", 0.1223, 0.625, 0.1275], ["Ge", 0.3778, 0.875, 0.1275], ["Si", 0.6223, 0.125, 0.1275], ["Ge", 0.8778, 0.375, 0.1275], ["Si", 0.6223, 0.625, 0.1275], ["Ge", 0.8778, 0.875, 0.1275], ["Si", 0.0022, 0.9932, 0.0852], ["Ge", 0.2522, 0.2418, 0.0823], ["Si", 0.9997, 0.5128, 0.0866], ["Ge", 0.2548, 0.7434, 0.0834], ["Si", 0.4958, 0.0037, 0.0829], ["Ge", 0.7423, 0.2485, 0.0867], ["Si", 0.4938, 0.509, 0.0874], ["Ge", 0.7462, 0.7529, 0.0818], ["Si", 0.1191, 0.3839, 0.0489], ["Ge", 0.3867, 0.1253, 0.0313], ["Si", 0.1191, 0.8618, 0.0432], ["Ge", 0.3989, 0.6378, 0.0364], ["Si", 0.6068, 0.3774, 0.05], ["Ge", 0.8764, 0.1202, 0.0449], ["Si", 0.5979, 0.8662, 0.0389], ["Ge", 0.9007, 0.6474, 0.0376], ["Si", 0.9621, 0.2896, 0.0143], ["Ge", 0.2414, 0.9662, 0.9965], ["Si", 0.0518, 0.7344, 0.9877], ["Ge", 0.2863, 0.4668, 0.0093], ["Si", 0.4976, 0.2939, 0.9938], ["Ge", 0.7292, 0.0014, 0.0069], ["Si", 0.4647, 0.8083, 0.9804], ["Ge", 0.7548, 0.5006, 0.0191], ["B", 0.144, 0.4663, 0.7284], ["Si", 0.6317, 0.7272, 0.642], ["N", 0.8691, 0.4712, 0.5243], ["N", 0.923, 0.2193, 0.5159], ["N", 0.339, 0.4817, 0.8412], ["N", 0.2346, 0.5198, 0.7029], ["N", 0.7346, 0.748, 0.9451], ["N", 0.2997, 0.4872, 0.4941], ["Si", 0.9823, 0.3407, 0.9267], ["B", 0.0486, 0.9375, 0.9307], ["Si", 0.6103, 0.7407, 0.5141], ["N", 0.84, 0.7882, 0.7516], ["N", 0.441, 0.3396, 0.7918], ["N", 0.0401, 0.1344, 0.7428], ["N", 0.5741, 0.8579, 0.5471], ["Si", 0.8729, 0.071, 0.5123], ["N", 0.9466, 0.8936, 0.8012], ["N", 0.2265, 0.9369, 0.776], ["N", 0.0761, 0.3529, 0.5541], ["Si", 0.6633, 0.8725, 0.9265], ["Si", 0.6164, 0.1334, 0.9287], ["N", 0.4796, 0.5704, 0.7916], ["B", 0.7979, 0.2479, 0.8835], ["B", 0.9329, 0.6396, 0.8456], ["N", 0.2059, 0.1978, 0.6122], ["N", 0.9335, 0.2361, 0.6717], ["N", 0.7183, 0.1465, 0.8892], ["N", 0.0809, 0.5276, 0.4803], ["Si", 0.1568, 0.3488, 0.5994], ["N", 0.6043, 0.0307, 0.451], ["N", 0.2663, 0.2514, 0.8516], ["B", 0.8172, 0.7575, 0.621], ["N", 0.1615, 0.6431, 0.9605], ["N", 0.3173, 0.0012, 0.5654], ["N", 0.542, 0.4608, 0.4688], ["B", 0.0752, 0.018, 0.5236], ["N", 0.8172, 0.0572, 0.8288], ["N", 0.7295, 0.4821, 0.5873], ["N", 0.4764, 0.1043, 0.9136], ["B", 0.8063, 0.5637, 0.6764], ["B", 0.0532, 0.3273, 0.6764], ["N", 0.7741, 0.6704, 0.6523], ["B", 0.778, 0.4021, 0.6181], ["Si", 0.4073, 0.7204, 0.6315], ["N", 0.2852, 0.6487, 0.6516], ["B", 0.5772, 0.3405, 0.4778], ["N", 0.5527, 0.7598, 0.8523], ["B", 0.8508, 0.3386, 0.684], ["N", 0.9226, 0.0443, 0.618], ["Si", 0.2536, 0.1399, 0.5655], ["B", 0.6441, 0.8979, 0.583], ["Si", 0.8089, 0.939, 0.7798], ["Si", 0.8354, 0.1455, 0.6369], ["N", 0.9881, 0.9304, 0.8903], ["N", 0.7049, 0.2829, 0.4748], ["Si", 0.3701, 0.9533, 0.8066], ["N", 0.3208, 0.2127, 0.6832], ["B", 0.1829, 0.1021, 0.4697], ["B", 0.6355, 0.2711, 0.6074], ["N", 0.8952, 0.4548, 0.7856], ["N", 0.0755, 0.5999, 0.564], ["N", 0.4851, 0.4722, 0.5516], ["N", 0.3303, 0.7191, 0.8459], ["N", 0.8964, 0.5212, 0.8618], ["N", 0.0395, 0.2637, 0.9701], ["N", 0.8026, 0.0571, 0.7399], ["B", 0.2666, 0.1984, 0.6482], ["N", 0.8369, 0.365, 0.9989], ["B", 0.5828, 0.5648, 0.7647], ["N", 0.5212, 0.2931, 0.608], ["N", 0.0881, 0.5338, 0.7584], ["Si", 0.1394, 0.0688, 0.7784], ["N", 0.0784, 0.084, 0.8273], ["Si", 0.2393, 0.4959, 0.6505], ["N", 0.0041, 0.8273, 0.949], ["N", 0.9618, 0.6645, 0.8042], ["N", 0.7209, 0.054, 0.5144], ["N", 0.1245, 0.9912, 0.4848], ["Si", 0.3437, 0.2211, 0.8045], ["Si", 0.6663, 0.0704, 0.7151], ["N", 0.2859, 0.1803, 0.4747], ["N", 0.6798, 0.6218, 0.5378], ["B", 0.7655, 0.6865, 0.7399], ["N", 0.4428, 0.8301, 0.7822], ["Si", 0.5797, 0.2989, 0.7698], ["N", 0.6176, 0.2638, 0.9595], ["N", 0.6829, 0.2223, 0.7952], ["N", 0.201, 0.5061, 0.8975], ["B", 0.5926, 0.0451, 0.6401], ["N", 0.5766, 0.0002, 0.5991], ["B", 0.2335, 0.8386, 0.7487], ["B", 0.1275, 0.5466, 0.9306], ["N", 0.6356, 0.4454, 0.7576], ["Si", 0.1157, 0.2167, 0.8489], ["Si", 0.4556, 0.93, 0.574], ["N", 0.1003, 0.3407, 0.7172], ["N", 0.8473, 0.2728, 0.8447], ["N", 0.3924, 0.8549, 0.4483], ["N", 0.3472, 0.2494, 0.5463], ["B", 0.2726, 0.7165, 0.9509], ["Si", 0.9772, 0.9367, 0.5905], ["Si", 0.4273, 0.7966, 0.8855], ["Si", 0.848, 0.3433, 0.4951], ["N", 0.6747, 0.8849, 0.8007], ["N", 0.6988, 0.8001, 0.4744], ["N", 0.3801, 0.9398, 0.8641], ["N", 0.2556, 0.6966, 0.4703], ["B", 0.5206, 0.9099, 0.6861], ["N", 0.3486, 0.6856, 0.9179], ["N", 0.0771, 0.3638, 0.836], ["Si", 0.0998, 0.1582, 0.9411], ["N", 0.895, 0.3808, 0.4464], ["B", 0.3733, 0.2287, 0.5033], ["Si", 0.0599, 0.7271, 0.5858], ["N", 0.5328, 0.6337, 0.6159], ["N", 0.6365, 0.6815, 0.7512], ["Si", 0.7408, 0.3618, 0.957], ["N", 0.0583, 0.2234, 0.8983], ["B", 0.9288, 0.7752, 0.7837], ["N", 0.1317, 0.8647, 0.5868], ["B", 0.9703, 0.8054, 0.9056], ["B", 0.7785, 0.1895, 0.8178], ["B", 0.6431, 0.8507, 0.8425], ["N", 0.2389, 0.7511, 0.7227], ["Si", 0.6242, 0.1441, 0.4867], ["N", 0.9603, 0.9715, 0.5387], ["N", 0.1158, 0.1316, 0.5426], ["B", 0.9465, 0.5661, 0.8987], ["N", 0.3715, 0.3653, 0.9804], ["Si", 0.029, 0.495, 0.5315], ["N", 0.1371, 0.0178, 0.9503], ["N", 0.8222, 0.3121, 0.7248], ["Si", 0.413, 0.3601, 0.5786], ["N", 0.2182, 0.2044, 0.7714], ["N", 0.5964, 0.9284, 0.7213], ["Si", 0.4497, 0.7075, 0.8146], ["Si", 0.9262, 0.3982, 0.8319], ["Si", 0.7289, 0.951, 0.4717], ["N", 0.7604, 0.2688, 0.6113], ["N", 0.6949, 0.9204, 0.8769], ["B", 0.2537, 0.651, 0.6969], ["B", 0.2583, 0.8913, 0.5833], ["B", 0.3781, 0.7468, 0.4763], ["N", 0.5036, 0.242, 0.4914], ["B", 0.0384, 0.2357, 0.5382], ["N", 0.8196, 0.4405, 0.6579], ["N", 0.9546, 0.6948, 0.8864], ["B", 0.4275, 0.0347, 0.8859], ["N", 0.3624, 0.8194, 0.5948], ["Si", 0.4509, 0.1542, 0.6945], ["Si", 0.5934, 0.5528, 0.577], ["N", 0.5626, 0.1952, 0.7255], ["N", 0.6839, 0.0087, 0.9547], ["Si", 0.4394, 0.527, 0.5045], ["N", 0.0048, 0.4946, 0.9308], ["N", 0.0998, 0.404, 0.6443], ["N", 0.1135, 0.1314, 0.433], ["N", 0.8324, 0.3202, 0.9185], ["Si", 0.901, 0.1718, 0.7263], ["B", 0.9845, 0.5541, 0.7796], ["N", 0.5134, 0.8396, 0.9326], ["N", 0.5084, 0.7945, 0.6661], ["N", 0.294, 0.4225, 0.6068], ["Si", 0.7873, 0.4442, 0.7496], ["N", 0.4838, 0.0275, 0.6673], ["N", 0.9324, 0.7873, 0.6042], ["B", 0.7392, 0.039, 0.8653], ["B", 0.7158, 0.6328, 0.9497], ["Si", 0.3076, 0.5984, 0.8753], ["B", 0.2156, 0.5698, 0.4813], ["Si", 0.5856, 0.83, 0.7621], ["B", 0.4209, 0.4623, 0.8072], ["N", 0.6999, 0.0876, 0.6615], ["N", 0.8113, 0.5729, 0.7197], ["N", 0.702, 0.5152, 0.9617], ["N", 0.4722, 0.6824, 0.4974], ["N", 0.8785, 0.0015, 0.4616], ["B", 0.7711, 0.5286, 0.548], ["N", 0.4159, 0.0919, 0.8009], ["Si", 0.2187, 0.4009, 0.8563], ["N", 0.712, 0.8244, 0.61], ["B", 0.1247, 0.2385, 0.7432], ["Si", 0.9639, 0.9894, 0.8409], ["N", 0.3097, 0.8221, 0.9772]]}, "definitions": "The barrier for holes is the channel's valence edge less the insulator's, and that for electrons is the insulator's conduction edge less the channel's. By our own rule, the glass's valence edge passes over one filled level for every 20 anions, which in oxides usually puts it 0.2 to 0.7 eV under the highest, and with nitrogen can put it further. Its conduction edge passes over up to as many empty levels that are spread over fewer than ten atoms.", "notes_on_the_results": {"why_null": "Most of this design's stacks have no gap, so charge can cross their interfaces and pin the line-up. The mean barriers are left null, as are those of each stack with no gap."}, "run_times": ["r²SCAN and HSE06 on the channel's crystal in our DFT code (8 atoms): 40 s on 16 vCPUs (AMD EPYC).", "melt, quench and vibrations of the glass with PET-MAD, 6 runs (143 atoms): 3,336 to 3,526 s each on 4 vCPUs (AMD EPYC).", "r²SCAN relaxation of the glass in our DFT code, 5 runs (143 atoms): 139 to 373 s each on 16 vCPUs (AMD EPYC, Intel Xeon).", "levels of the glass in our DFT code, once with HSE06 and twice with dielectric-dependent PBE0, 5 runs (143 atoms): 157 to 304 s each on 16 vCPUs (AMD EPYC).", "r²SCAN relaxation of the glass in our DFT code, with no result: 268 s on 16 vCPUs (AMD EPYC).", "melt and quench of the insulator on the channel with PET-MAD, 10 runs (272 atoms): 706 to 1,615 s each on 16 vCPUs (AMD EPYC, Intel Xeon).", "r²SCAN relaxation of the stack in our DFT code, 10 runs (272 atoms): 162 to 262 s each on 16 vCPUs (AMD EPYC, Intel Xeon)."]}